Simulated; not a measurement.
{"formula": "TlRuH2F8", "space_group": "C2/m", "property": "band gap", "method": {"name": "HSE06, without phonons or spin–orbit coupling", "program": "dft", "known_error": "In our one test on a magnet of a 4d or 5d metal HSE06's gap was about 2 eV wider than the measured one, and in 44 magnetic insulators of 3d metals it missed by 0.7 eV on average."}, "notes": ["Whether the gap is direct is judged in the zone of the magnetic cell, which is twice as large as the crystal's primitive cell and folds its bands.", "Excitations within a partly filled d shell can absorb light far below this gap.", "Spin–orbit coupling, which is left out, may change this gap.", "The remaining notes are on the crystal's structure and ground state.", "The magnetic orders were compared without spin–orbit coupling, which is strong on Ru, and can change which is lowest.", "r²SCAN+rVV10 can choose the wrong magnetic order, or give one to a crystal that really has none."], "caution": "The crystal's structure or ground state is in some doubt; see the notes after the results.", "structure": {"cell": {"a": 8.357, "b": 5.37, "c": 7.677, "beta": 102.4}, "sites": [["Tl", "2a", 0, 0, 0], ["Ru", "2c", 0, 0, 0.5], ["H", "4i", 0.3152, 0, 0.7623], ["F", "4i", 0.2293, 0, 0.5431], ["F", "4i", 0.3257, 0, 0.8879], ["F", "8j", 0.0115, 0.2406, 0.6775]], "relaxed_in": "r²SCAN+rVV10", "starting_structure": "a calculated one from the Alexandria database"}, "values": {"band_gap_eV": 2.7, "gap_type": "direct", "least_direct_gap_eV": 2.7, "band_gap_with_spin_orbit_eV": null}, "ground_state": {"method": "r²SCAN+rVV10", "program": "dft", "energy_above_hull_meV_per_atom": 41, "band_gap_eV": 1.74, "band_gap_with_spin_orbit_eV": 1.72, "magnetic_order": "antiferromagnetic"}, "notes_on_the_results": {"notes": ["HSE06 with spin–orbit coupling isn't set up here for magnets. The change that the coupling makes in r²SCAN+rVV10 would leave a gap of 2.69 eV, but what it does to this partly filled shell there needn't hold in HSE06.", "The remaining notes are on the crystal's structure and ground state.", "The crystal's relaxation began in space group P-1 with 12 atoms in the primitive cell, and ended within 0.03 Å of the higher symmetry of space group C2/m.", "The crystal's strongest bonds, judged by their lengths, formed layers before its relaxation, and now form a three-dimensional network."]}, "run_times": {"this_property": ["HSE06 single point with band energies (24 atoms, 32 k-points, bands at 3 k-points, spin-polarised): 90 s on 16 vCPUs (Intel Xeon)."]}}